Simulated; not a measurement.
{"formula": "Sr3Au2Ge4", "space_group": "C2/m", "property": "relaxed structure and formation energy", "method": {"name": "r²SCAN", "program": "our DFT code", "known_error": "On alloys and other crystals with few anions or none in our tests, it missed measured formation enthalpies by 0.05 eV per atom and volumes by 1.5% on average. Its competing phases and elements may have used one too. Put on one zero, their energies agreed within 0.13 meV per atom in nine of ten, but about one magnetic run in fifty ended in another state."}, "notes": ["A learned potential took the relaxation's first steps, and DFT finished it. No distortion of lower symmetry was looked for, except any that an order of spins or orbitals brings, so the crystal may be unstable against one.", "The values with spin–orbit coupling rest on a further run, with no atom moved. All the others leave it out. In our tests on six compounds, our DFT code and VASP differed by 0.01 eV per atom on average in the coupling's effect on the formation energy.", "The hull is built from a list of measured and predicted phases of these elements, in the same method. Most of those were relaxed by a learned potential and then loosely by DFT, which in a few left the potential's cell as it was.", "In our tests the cohesive energies of 22 transition metals missed by 0.4 eV per atom on average, and a compound carries its elements' errors in proportion.", "The states at the Fermi level are averaged over about 0.1 eV.", "A label such as Sr1 counts that element's sites, in the structure's order.", "The formation energy is relative to fcc Sr (ferromagnetic in r²SCAN, unlike the real metal; the moments lower that metal by about 8 meV per Sr atom), fcc Au and diamond Ge.", "Our list of phases has no other structure of this formula, so none was compared."], "structure": {"cell": {"a": 11.945, "b": 4.362, "c": 8.85, "beta": 98.05}, "sites": [["Sr", "2a", 0, 0, 0], ["Sr", "4i", 0.3331, 0, 0.3329], ["Au", "4i", 0.3915, 0, 0.7193], ["Ge", "4i", 0.0536, 0, 0.3908], ["Ge", "4i", 0.279, 0, 0.9404]], "relaxed_in": "r²SCAN", "before_relaxation": {"source": "a calculated one from the Alexandria database", "space_group": "C2/m", "cell": {"a": 11.98, "b": 4.428, "c": 8.913, "beta": 98.32}, "sites": [["Sr", "2a", 0, 0, 0], ["Sr", "4i", 0.3329, 0, 0.3331], ["Au", "4i", 0.3918, 0, 0.7189], ["Ge", "4i", 0.052, 0, 0.3887], ["Ge", "4i", 0.277, 0, 0.9394]]}}, "values": {"formation_energy_eV_per_atom": -0.726, "energy_above_hull_meV_per_atom": 5, "cohesive_energy_eV_per_atom": 3.81, "band_gap_eV": 0.0, "states_at_fermi_level_per_eV_per_atom": 0.37, "unenhanced_sommerfeld_coefficient_mJ_per_K2_per_mol_of_atoms": 0.88, "density_g_per_cm3": 6.89, "volume_Å3_per_atom": 25.37, "magnetic_order": "none", "formation_energy_with_spin_orbit_eV_per_atom": -0.738, "band_gap_with_spin_orbit_eV": 0.0, "states_at_fermi_level_with_spin_orbit_per_eV_per_atom": 0.39, "dimensions_of_bonding": 3, "is_polar": false, "nearest_neighbours_Å": {"Ge–Ge": 2.46, "Au–Ge": 2.51, "Sr–Au": 3.39, "Sr–Ge": 3.39}, "neighbours": {"Sr1": "8 Ge (4 at 3.41, 2 at 3.43 and 2 at 3.45 Å) and 4 Au at 3.42 Å", "Sr2": "4 Au (2 at 3.39 and 2 at 3.44 Å) and 8 Ge at 3.39 to 3.45 Å", "Au": "3 Ge (2 at 2.51 and 1 at 2.52 Å) and 6 Sr (2 at 3.39, 2 at 3.42 and 2 at 3.44 Å)", "Ge1": "1 Ge at 2.46 Å, 2 Au at 2.51 Å and 6 Sr at 3.40 to 3.45 Å", "Ge2": "1 Au at 2.52 Å, 2 Ge at 2.56 Å and 6 Sr at 3.39 to 3.45 Å"}, "lowest_mixture_of_other_formulas": [{"formula": "Sr2AuGe3", "space_group": "Fmmm", "share_of_atoms": 0.667, "formation_energy_eV_per_atom": -0.722, "structure_is_from": "OQMD"}, {"formula": "SrAuGe", "space_group": "Imm2", "share_of_atoms": 0.333, "formation_energy_eV_per_atom": -0.752, "structure_is_from": "our own calculations"}], "energy_above_that_mixture_meV_per_atom": 5}, "notes_on_the_results": {"notes": ["The relaxed crystal is itself among the listed phases, one from Alexandria.", "No moments survive from a start with parallel spins."]}, "run_times": {"relaxation_and_ground_state": ["The learned potential PET-MAD, first guess at the structure, which DFT may not use (9 atoms): 12 s on 4 vCPUs (Intel Xeon).", "Our DFT code, r²SCAN single point, 2 runs (9 atoms): 13 s (162 k-points, light settings) and 17 s (50 k-points, spin-polarised) on 4 vCPUs (AMD EPYC).", "Our DFT code, r²SCAN single point, 2 runs (9 atoms): 9 s (162 k-points, spin-polarised, light settings) and 15 s (432 k-points) on 16 vCPUs (AMD EPYC).", "Our DFT code, r²SCAN relaxation (9 atoms, 200 k-points, 5 steps): 12 s on 16 vCPUs (AMD EPYC).", "Our DFT code, r²SCAN single point with band energies (9 atoms, 200 k-points, bands at 264 k-points): 23 s on 16 vCPUs (AMD EPYC).", "Our DFT code, r²SCAN single point with density of states (9 atoms, 108 k-points, 864-point k-mesh for the density of states): 13 s on 16 vCPUs (AMD EPYC).", "Our DFT code, r²SCAN+SOC single point with density of states (9 atoms, 108 k-points, 864-point k-mesh for the density of states): 48 s on 16 vCPUs (AMD EPYC).", "Together these used 35 vCPU-minutes."]}}